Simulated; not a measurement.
{"material": "amorphous SiO₂/largely crystalline HfO₂ with an oxide layer of 50% La and 50% Sc", "family": "dipole layers between amorphous silica and largely crystalline hafnia", "design": {"dopant": "La", "codopant": "Sc", "share": 50}, "added_cations_1e14_per_cm2": {"La": 3.63, "Sc": 3.63}, "method": "Learned potentials made this structure. NEP89 quenched the two films, and PET-MAD relaxed them, and then, with every mass set to 25 u, melted the middle of the stack at 5000 K, held it at 3200 K for 4.5 ps, cooled it to 1400 K in 9 ps and then to 100 K, and relaxed it. r²SCAN at 500 eV (PAW, Γ point, dipole correction) then relaxed it for up to 12 steps, towards 0.12 eV/Å. Atoms tagged 0 stayed where the potentials put them, and those tagged 2 moved as one body. The undoped stacks' and crystalline oxides' values were calculated beforehand in the DFT code, with the same PAW files. A threshold shift is the vacuum step of a blank, which is the same stack with a layer of HfO₂, less this stack's.", "check_against_measurements": "This method missed its check: for six elements, differences between mean shifts were 0.32 V off, where 0.25 was allowed and predicting no change gives 0.44. That supports a large change's direction, and not its size. The other quantities are unchecked. Measured with Sc alone, in other stacks: −0.05 V for a whole film of its oxide, with fixed charge taken out (Adachi et al., ECS Transactions 11(4), 157, 2007).", "limits": "There is no silicon channel, gate metal or fixed charge, and the layer was put at the interface by hand. The potentials have no explicit long-range electrostatics. PET-MAD's energies favour large dipoles more than r²SCAN's do, so it probably exaggerates differences between layers. The slab's free faces can set its gap. The melt's height is fixed by an assumed volume for each oxide, which the added thickness mostly repeats.", "note": "This is one small glass. Its step scatters from glass to glass by 0.6 to 1.2 V, depending on the layer, so only the mean of many is a prediction. A state's shares are as the DFT code divides it among the atoms, and another division would give other shares.", "zero_of_the_shifts": "The blank only adds HfO₂ to HfO₂, which should shift nothing, yet its vacuum step lies 0.26 ± 0.05 V from that of the stack with no layer, for an unknown cause. So the zero of these shifts is unsure by about that much, and those from the blank were mostly more negative than the measured ones.", "threshold_shift_of_all_cells_V": {"mean": -0.437, "standard_error": 0.065, "cells": 128, "mean_from_the_stack_with_no_layer": -0.172}, "r2SCAN": {"vacuum_step_hafnia_less_silica_eV": -2.207, "slab_gap_eV": 3.899, "highest_filled_state_shares": {"Si": 0.03, "O": 0.9, "Hf": 0.01, "Sc": 0.0, "La": 0.07}, "lowest_empty_state_shares": {"Si": 0.0, "O": 0.45, "Hf": 0.55, "Sc": 0.0, "La": 0.0}, "threshold_shift_V": 0.667, "largest_force_left_eV_per_angstrom": 0.067, "dopants": {"La": {"effective_coordination_number": 5.0, "oxygen_bond_angstrom": 2.397, "share_of_its_oxygens_on_Si": 0.44, "share_of_its_oxygens_on_Hf": 0.44}, "Sc": {"effective_coordination_number": 4.4, "oxygen_bond_angstrom": 2.037, "share_of_its_oxygens_on_Si": 0.46, "share_of_its_oxygens_on_Hf": 0.46}}, "Si_O_Si_bridges": 41, "oxygens_on_one_Si": 14, "O_O_bonds": 0}, "structure_from_the_learned_potentials": {"cell_angstrom": [10.5, 10.5, 30.0], "elements": "Si O Si O O O O Si Si Si O Si Si O O O O O Si O O O Si Si O O Si O O Si Si O Si O O O O O Si O O Si O O O O O Si Si O O O O Si Si O O O O O O Si Si O O O O Si O Si O O O Hf Hf O Hf Hf O Hf Hf O O O O O O O O O Hf Hf Hf O O O O O O O Hf Hf Hf Hf O O O O Hf O O O Hf O O Hf O O O O O Hf O O O O O Hf O O O O Hf O Hf Hf Hf Hf O O O O O Hf Sc O O La La O O O O O Sc Sc O O Sc O O O La La", "tags": "11111001000011011001110101010110000100111000010100101100000111001011101122211121121121111122211112121112121211111212221211212212111211111211122111111111111111111111", "positions_angstrom": [[6.408, 6.878, 10.066], [9.733, 7.955, 11.122], [1.388, 2.59, 10.821], [7.936, 2.49, 12.517], [7.185, 0.369, 10.184], [4.228, 0.771, 6.429], [3.615, 0.023, 8.784], [0.182, 6.746, 10.553], [8.544, 1.323, 6.545], [1.654, 8.799, 7.049], [7.317, 7.693, 6.526], [6.32, 3.353, 6.581], [6.676, 5.537, 12.98], [7.742, 3.73, 9.916], [10.498, 6.438, 8.97], [6.748, 5.97, 11.398], [10.324, 5.425, 11.358], [3.289, 8.769, 6.88], [4.272, 9.977, 7.399], [6.758, 8.373, 10.491], [3.492, 2.423, 15.358], [1.751, 0.205, 15.418], [1.027, 1.058, 6.261], [6.25, 3.245, 9.602], [3.034, 5.487, 8.446], [5.754, 2.41, 10.969], [7.544, 6.204, 7.169], [1.658, 7.294, 10.904], [8.376, 9.32, 8.41], [6.315, 2.595, 12.471], [3.24, 0.866, 15.568], [3.107, 3.1, 7.555], [0.102, 6.146, 7.391], [7.594, 2.522, 5.997], [7.888, 10.376, 6.129], [0.046, 9.987, 12.911], [9.104, 5.886, 6.862], [1.35, 9.315, 8.591], [5.49, 0.01, 13.788], [9.744, 10.458, 10.378], [2.22, 6.122, 13.379], [2.081, 4.222, 8.091], [1.308, 1.248, 7.866], [0.946, 4.78, 7.083], [2.177, 1.953, 5.482], [10.321, 2.555, 11.368], [8.712, 1.345, 8.19], [6.824, 9.735, 11.3], [7.343, 9.203, 7.129], [6.665, 4.953, 6.589], [3.596, 0.354, 17.106], [1.139, 9.95, 6.002], [5.564, 10.08, 12.224], [4.049, 5.546, 9.693], [8.544, 0.18, 9.314], [5.803, 9.532, 7.521], [6.145, 2.661, 8.06], [0.892, 7.412, 6.741], [7.179, 6.339, 8.748], [5.935, 6.439, 14.044], [1.505, 3.601, 9.518], [9.63, 9.45, 11.663], [2.012, 0.276, 8.978], [4.918, 3.121, 5.744], [3.402, 5.432, 11.166], [10.025, 1.533, 5.9], [1.793, 1.05, 10.367], [2.758, 6.724, 11.943], [5.149, 4.411, 9.539], [3.613, 2.255, 6.255], [4.85, 6.948, 9.649], [8.133, 9.684, 12.286], [2.064, 9.601, 22.669], [9.07, 7.93, 23.799], [0.331, 5.493, 22.191], [5.512, 9.708, 18.866], [9.04, 2.52, 21.519], [10.496, 9.68, 14.952], [9.08, 4.504, 22.696], [3.883, 5.86, 17.888], [5.525, 7.934, 20.064], [7.321, 6.685, 23.927], [3.684, 7.86, 17.042], [7.316, 1.118, 21.443], [5.568, 1.538, 23.373], [2.244, 4.823, 18.318], [2.165, 1.75, 19.618], [0.196, 2.329, 17.872], [7.322, 6.304, 20.281], [5.499, 4.514, 17.984], [3.811, 0.202, 23.206], [7.312, 0.202, 23.218], [5.568, 7.938, 23.792], [7.586, 5.724, 16.355], [1.342, 7.546, 18.18], [7.679, 0.245, 17.512], [5.824, 1.625, 13.708], [3.823, 9.124, 24.509], [1.258, 8.118, 15.608], [9.071, 1.534, 23.389], [10.352, 7.135, 16.853], [2.196, 9.214, 17.097], [0.458, 0.626, 19.219], [3.831, 5.497, 22.189], [3.838, 3.639, 21.139], [2.07, 1.538, 23.371], [7.485, 9.0, 20.216], [2.059, 7.031, 21.992], [7.299, 5.458, 18.311], [3.827, 1.101, 21.412], [0.326, 6.328, 20.276], [0.123, 9.083, 20.229], [2.116, 2.575, 21.541], [5.581, 4.51, 22.686], [8.948, 4.464, 18.775], [0.31, 0.2, 23.216], [5.561, 7.03, 21.987], [3.82, 6.683, 23.93], [9.19, 8.276, 15.586], [0.316, 9.12, 24.518], [6.299, 9.548, 14.767], [7.15, 0.403, 19.444], [7.31, 9.123, 24.518], [10.483, 5.211, 16.521], [2.08, 4.508, 22.688], [0.321, 6.679, 23.936], [7.328, 3.593, 21.122], [7.336, 5.494, 22.189], [0.352, 3.634, 20.807], [3.79, 6.478, 20.026], [10.274, 3.306, 14.21], [5.57, 9.603, 22.657], [3.9, 0.357, 19.472], [0.138, 10.112, 17.379], [0.401, 4.147, 18.656], [9.122, 7.768, 20.129], [5.574, 2.624, 21.575], [2.067, 7.933, 23.798], [5.858, 7.072, 18.272], [9.023, 1.361, 19.623], [0.355, 1.15, 21.404], [9.073, 7.027, 21.991], [9.064, 9.597, 22.672], [1.947, 7.938, 20.12], [9.035, 1.548, 16.833], [7.911, 3.019, 16.08], [3.87, 5.319, 15.897], [7.035, 8.581, 16.648], [3.929, 7.434, 14.585], [3.804, 8.992, 20.533], [3.787, 7.847, 12.397], [8.196, 5.107, 13.37], [2.23, 2.946, 12.143], [3.985, 10.445, 14.419], [9.651, 1.751, 13.202], [8.908, 4.532, 15.26], [8.808, 7.32, 18.185], [2.152, 9.802, 19.034], [8.936, 4.098, 11.413], [9.347, 0.775, 15.01], [5.557, 1.694, 19.619], [5.849, 4.06, 13.076], [5.568, 3.728, 15.752], [2.01, 3.973, 14.097]]}, "structure_after_r2SCAN": {"cell_angstrom": [10.5, 10.5, 30.0], "elements": "Si O Si O O O O Si Si Si O Si Si O O O O O Si O O O Si Si O O Si O O Si Si O Si O O O O O Si O O Si O O O O O Si Si O O O O Si Si O O O O O O Si Si O O O O Si O Si O O O Hf Hf O Hf Hf O Hf Hf O O O O O O O O O Hf Hf Hf O O O O O O O Hf Hf Hf Hf O O O O Hf O O O Hf O O Hf O O O O O Hf O O O O O Hf O O O O Hf O Hf Hf Hf Hf O O O O O Hf Sc O O La La O O O O O Sc Sc O O Sc O O O La La", "tags": "11111001000011011001110101010110000100111000010100101100000111001011101122211121121121111122211112121112121211111212221211212212111211111211122111111111111111111111", "positions_angstrom": [[6.381, 6.935, 10.016], [9.614, 7.874, 11.103], [1.363, 2.589, 10.784], [7.883, 2.517, 12.478], [7.185, 0.44, 10.154], [4.228, 0.771, 6.429], [3.615, 0.023, 8.784], [0.162, 6.74, 10.544], [8.544, 1.323, 6.545], [1.654, 8.799, 7.049], [7.317, 7.693, 6.526], [6.32, 3.353, 6.581], [6.717, 5.648, 12.925], [7.735, 3.757, 9.919], [10.498, 6.438, 8.97], [6.707, 6.044, 11.349], [10.402, 5.402, 11.357], [3.289, 8.769, 6.88], [4.272, 9.977, 7.399], [6.714, 8.44, 10.412], [3.306, 2.43, 15.263], [1.617, 0.183, 15.266], [1.027, 1.058, 6.261], [6.249, 3.28, 9.578], [3.034, 5.487, 8.446], [5.697, 2.47, 10.937], [7.544, 6.204, 7.169], [1.6, 7.394, 10.872], [8.376, 9.32, 8.41], [6.278, 2.686, 12.416], [3.082, 0.861, 15.381], [3.107, 3.1, 7.555], [0.102, 6.146, 7.391], [7.594, 2.522, 5.997], [7.888, 10.376, 6.129], [0.018, 9.919, 12.81], [9.104, 5.886, 6.862], [1.35, 9.315, 8.591], [5.321, 0.094, 13.616], [9.737, 10.417, 10.364], [2.208, 6.21, 13.288], [2.081, 4.222, 8.091], [1.308, 1.248, 7.866], [0.946, 4.78, 7.083], [2.177, 1.953, 5.482], [10.277, 2.519, 11.259], [8.712, 1.345, 8.19], [6.774, 9.792, 11.226], [7.343, 9.203, 7.129], [6.665, 4.953, 6.589], [3.528, 0.285, 16.872], [1.139, 9.95, 6.002], [5.478, 10.186, 12.067], [4.062, 5.579, 9.657], [8.544, 0.18, 9.314], [5.803, 9.532, 7.521], [6.145, 2.661, 8.06], [0.892, 7.412, 6.741], [7.179, 6.339, 8.748], [6.079, 6.66, 13.965], [1.489, 3.604, 9.498], [9.561, 9.381, 11.608], [2.012, 0.276, 8.978], [4.918, 3.121, 5.744], [3.363, 5.474, 11.102], [10.025, 1.533, 5.9], [1.792, 1.052, 10.365], [2.733, 6.784, 11.842], [5.172, 4.462, 9.505], [3.613, 2.255, 6.255], [4.829, 6.994, 9.585], [8.071, 9.693, 12.236], [2.001, 9.505, 22.34], [9.007, 7.834, 23.471], [0.268, 5.397, 21.862], [5.428, 9.608, 18.593], [8.969, 2.428, 21.191], [10.388, 9.627, 14.82], [9.016, 4.407, 22.368], [3.858, 5.774, 17.629], [5.453, 7.84, 19.744], [7.258, 6.588, 23.598], [3.592, 7.786, 16.879], [7.258, 1.028, 21.121], [5.505, 1.441, 23.045], [2.188, 4.776, 18.004], [2.091, 1.712, 19.301], [0.144, 2.219, 17.561], [7.273, 6.2, 19.972], [5.447, 4.4, 17.773], [3.748, 0.106, 22.878], [7.249, 0.105, 22.889], [5.504, 7.842, 23.464], [7.561, 5.652, 16.113], [1.224, 7.493, 17.92], [7.604, 0.045, 17.229], [5.704, 1.705, 13.617], [3.759, 9.028, 24.181], [1.199, 8.056, 15.376], [9.008, 1.437, 23.061], [10.304, 7.009, 16.561], [2.11, 9.129, 16.861], [0.387, 0.564, 18.924], [3.768, 5.4, 21.861], [3.776, 3.543, 20.821], [2.006, 1.441, 23.043], [7.416, 8.893, 19.936], [1.996, 6.935, 21.664], [7.254, 5.331, 18.044], [3.756, 1.01, 21.09], [0.258, 6.236, 19.973], [0.046, 8.998, 19.976], [2.058, 2.488, 21.227], [5.518, 4.414, 22.358], [8.951, 4.392, 18.45], [0.246, 0.103, 22.888], [5.498, 6.934, 21.658], [3.757, 6.586, 23.601], [9.137, 8.13, 15.3], [0.253, 9.023, 24.189], [6.063, 9.609, 14.616], [7.072, 0.263, 19.128], [7.247, 9.026, 24.189], [10.498, 5.092, 16.204], [2.017, 4.411, 22.359], [0.258, 6.583, 23.608], [7.262, 3.505, 20.78], [7.272, 5.398, 21.86], [0.289, 3.541, 20.495], [3.77, 6.349, 19.749], [10.182, 3.212, 14.038], [5.506, 9.506, 22.329], [3.835, 0.27, 19.15], [0.022, 9.992, 17.131], [0.384, 4.021, 18.35], [9.06, 7.68, 19.811], [5.514, 2.524, 21.246], [2.003, 7.837, 23.469], [5.825, 6.963, 17.963], [8.932, 1.287, 19.266], [0.273, 1.061, 21.079], [9.01, 6.93, 21.663], [9.001, 9.501, 22.343], [1.847, 7.883, 19.835], [8.898, 1.449, 16.641], [7.777, 2.936, 15.935], [3.896, 5.286, 15.644], [6.993, 8.35, 16.246], [3.946, 7.456, 14.412], [3.719, 8.881, 20.221], [3.813, 7.88, 12.252], [8.23, 5.151, 13.237], [2.163, 2.986, 12.119], [3.792, 10.537, 14.155], [9.59, 1.65, 13.027], [8.842, 4.402, 15.073], [8.762, 7.217, 17.885], [2.054, 9.754, 18.782], [8.966, 4.105, 11.385], [9.214, 0.7, 14.82], [5.495, 1.594, 19.304], [5.87, 4.167, 13.06], [5.459, 3.546, 15.587], [1.876, 4.061, 14.035]]}, "run_times": ["melt and quench of 2 cells with the learned potential PET-MAD, 64 runs (164 atoms): 2,180 to 5,998 s each on 4 vCPUs (AMD EPYC, Intel Xeon).", "r²SCAN relaxation, 128 runs (164 atoms): 141 to 934 s each on 16 vCPUs (AMD EPYC, Intel Xeon).", "HSE06 single point, 4 runs (164 atoms): 595 to 769 s each on 16 vCPUs (AMD EPYC, Intel Xeon)."]}